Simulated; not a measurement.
{"formula": "Ca3Ru4Ge4", "space_group": "I-43m", "property": "Mössbauer parameters", "of": {"nucleus": "99Ru"}, "method": {"name": "r²SCAN", "program": "dft", "known_error": "In our tests its isomer shifts missed 11 measured ones by 0.06 mm/s on average, of a range of 1.9."}, "notes": ["The parameters are for atoms at rest. Velocities are for the γ ray of 89.4 keV. The coupling is eQVzz, for the excited level's tabulated quadrupole moment Q of +231 mb (Stone, IAEA, INDC(NDS)-0833, 2021).", "The isomer shift is against Ru metal, from the density at the nucleus by a straight line that is fitted to the measured shifts of 11 sites. Four of those are complex ions, which we calculated in salts of our own choice. We haven't compared this nucleus's calculated couplings with measured ones."], "structure": {"cell": {"a": 7.559}, "sites": [["Ca", "6b", 0, 0.5, 0.5], ["Ru", "8c", 0.1317, 0.1317, 0.1317], ["Ge", "8c", 0.314, 0.314, 0.314]], "relaxed_in": "r²SCAN", "starting_structure": "a calculated one, made by putting other elements into a structure from the Materials Project or the Crystallography Open Database and relaxing it with the learned potential PET-OMat"}, "values": {"sites": {"Ru": {"isomer_shift_mm_per_s": -0.38, "quadrupole_coupling_mm_per_s": -0.34, "Vzz_1e21_V_per_m2": -4.4, "asymmetry": 0, "Vzz_axis": "along ⟨111⟩ (towards a neighbouring Ge)"}}}, "ground_state": {"method": "r²SCAN", "program": "dft", "energy_above_hull_meV_per_atom": 24, "magnetic_order": "none"}, "notes_on_the_results": {"notes": ["By Löwdin's projections, Ru's d orbitals hold 7.54 electrons, and dxy + dx²−y² − (dxz + dyz)/2 − dz² is +0.12, with z along the axis of Vzz. These counts move charge from anions to cations, so they compare only between sites with like neighbours, and to about 0.03 electron. A positive imbalance makes Vzz more positive, but uneven p orbitals, which aren't counted, often outweigh it."]}, "run_times": {"this_property": ["r²SCAN single point with electric field gradients, 2 runs (11 atoms): 16 s (8×8×8 k-mesh) and 23 s (10×10×10 k-mesh) on 4 vCPUs (AMD EPYC).", "r²SCAN single point (11 atoms, 8×8×8 k-mesh): 23 s on 4 vCPUs (AMD EPYC).", "Together these used 4.1 vCPU-minutes."]}}